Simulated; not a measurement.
{"formula": "AlF3", "space_group": "R-3c", "property": "a dopant's or impurity's charge states, levels and formation energy", "of": {"defect": "interstitial Mg"}, "series": ["Guests between the atoms in AlF3 (R-3c)", "Mg between the atoms in different crystals"], "results": {"r²SCAN": {"method": {"name": "r²SCAN supercell at one k-point, searched from several starting structures in PBEsol, corrected for its size, and set against HSE06's band edges, with the energies of the states that are stable or nearly so from a larger supercell of 152 atoms", "program": "VASP 6.6.1 for the supercells and the alignment of the band edges, and our DFT code for the host's permittivities, gap in HSE06 and competing phases, with our own scripts for the search, the relaxations and the size correction", "known_error": "As it's run here, against 10 measured levels of interstitials (all in Si or Ge), this method was 0.08 eV off on average, or 7% of the gap (18% at worst), where guessing mid-gap is 27% off. Any that it didn't find in the gap (2) count as at its edge. That passed our mark. The tests of the method as it's run here weren't blind: the calculation, and our rules for which values count, were refined after results on those cases had been seen, though nothing was fitted to them. Formation energies were checked only for 8 interstitial 3d metals in Si, and were 0.43 eV (16%) from measured ones on average, and mostly too low.", "formation_energies": "They are VASP's, all lowered by 0.05 eV, which is our DFT code's difference from it on single points at a charge of +2, each with its own elements. That is because VASP's PAW files here are lighter."}, "values": {"host_band_gap_in_HSE06_eV": 10.52, "stable_charges": [2, 0], "further_charges_may_be_stable": true, "transition_levels": [{"charges": "+2/0", "above_valence_band_eV": 8.29, "below_conduction_band_eV": 2.23}], "formation_energy_with_fermi_level_at_valence_band_top_eV": {"+2": -11.08, "+1": -2.27, "0": 5.49}, "formation_energy_with_fermi_level_in_mid_gap_eV": -0.57, "growth_for_these_energies": {"favours_the_defect": "most", "chemical_potentials_from_elements_at_0_K_eV": {"Mg": -1.19}, "in_equilibrium_with": ["elemental Al", "solid MgF₂ from the Materials Project"]}}, "bader_charges": {"method": "Bader's partition of r²SCAN's density in our DFT code, on VASP's structures and spins, in units of e. They are usually much smaller than formal charges.", "by_the_cell's_charge": {"+2": {"guest": 1.81, "nearest_neighbours": [{"element": "F", "count": 6, "mean_charge": -0.89, "in_the_perfect_crystal": -0.89}]}, "0": {"guest": 1.8, "nearest_neighbours": [{"element": "F", "count": 6, "mean_charge": -0.9, "in_the_perfect_crystal": -0.89}]}}}, "second_code": {"method": "Our DFT code repeated the stable states in r²SCAN as single points on VASP's structures and spins, with its own PAW files and its own energies of the elements. It then searched each for a lower electronic state, with the spin free and the atoms held. The structures, the band edges, any change in a larger supercell and any hydrogen-like estimate are taken from the first calculation, so those aren't checked.", "levels_above_valence_band": {"(+2/0)": {"VASP_eV": 8.29, "dft_eV": 8.31, "difference_as_percent_of_the_gap": 0.2}}, "formation_energy_from_the_elements_in_mid_gap": {"VASP_eV": -1.7, "dft_eV": -1.75, "difference_as_percent": -3.2}, "search_by_charge": {"+2": "It found no state more than 0.05 eV lower.", "0": "It found no state more than 0.05 eV lower."}}, "g0w0": {"method": "Our DFT code ran G₀W₀ from r²SCAN, without spin–orbit coupling, on the host's own cell, with a k-mesh of 3×3×3, and on the defect's closed shells, with the supercell's 64 sites and one k-point. A closed shell's quasiparticle gives the level with the atoms held, and our own code corrects that for the cell's size, taking its charge as a point. VASP's energy of the relaxation that follows is added where an electron leaves, and subtracted where one arrives. A level that takes several electrons at once is the mean of its steps. These levels weren't converged in the cell's size or checked against measurements, and a d or f level can depend strongly on the functional from which G₀W₀ starts.", "host's_gap_eV": 13.68, "levels": {"(+2/0)": {"r²SCAN's_level_as_percent_of_HSE06's_gap": 79, "G₀W₀'s_level_above_its_valence_band_eV": 10.2, "as_percent_of_its_gap": 75, "steps": [{"from_charge": 2, "to_charge": 1, "G₀W₀'s_level_with_the_atoms_held_eV": 12.13, "r²SCAN's_relaxation_energy_eV": 1.11, "change_in_a_larger_supercell_eV": 0.16, "doubt": "The guest has a host atom's site at a charge of +1 but not at +2, so this relaxation energy includes that rearrangement."}, {"from_charge": 0, "to_charge": 1, "G₀W₀'s_level_with_the_atoms_held_eV": 7.39, "r²SCAN's_relaxation_energy_eV": 2.09, "change_in_a_larger_supercell_eV": -0.27}]}}}}, "HSE06": {"method": {"name": "HSE06 supercell at one k-point, with the atoms relaxed from where r²SCAN left them after a search in PBEsol, and corrected for its size, with r²SCAN's changes of energy in a larger supercell of 152 atoms", "program": "Our DFT code, after the semilocal runs in VASP 6.6.1, with our own scripts for the search, the relaxations and the size correction", "known_error": "As it's run here, against 9 measured levels of interstitials (all in Si or Ge), this method was 0.13 eV off on average, or 12% of the gap (28% at worst), where guessing mid-gap is 26% off. Any that it didn't find in the gap (2) count as at its edge. That missed our pass mark, since it lacked over a fifth of the levels. It gave no value for 1 more. The tests of the method as it's run here weren't blind: the calculation, and our rules for which values count, were refined after results on those cases had been seen, though nothing was fitted to them."}, "values": {"host_band_gap_eV": 10.54, "stable_charges": [2, 0], "further_charges_may_be_stable": true, "transition_levels": [{"charges": "+2/0", "above_valence_band_eV": 8.11, "below_conduction_band_eV": 2.43}]}}, "DD-RSH-CAM": {"method": {"name": "DD-RSH-CAM supercell at one k-point, with the atoms relaxed from where r²SCAN left them after a search in PBEsol, and corrected for its size, with r²SCAN's changes of energy in a larger supercell of 152 atoms", "program": "Our DFT code, after the semilocal runs in VASP 6.6.1, with our own scripts for the search, the relaxations and the size correction", "known_error": "As it's run here, against 9 measured levels of interstitials (all in Si or Ge), this method was 0.23 eV off on average, or 20% of the gap (54% at worst), and mostly too high, where guessing mid-gap is 26% off. Any that it didn't find in the gap (2) count as at its edge. That missed our pass mark, since it lacked over a fifth of the levels. It gave no value for 1 more. The tests of the method as it's run here weren't blind: the calculation, and our rules for which values count, were refined after results on those cases had been seen, though nothing was fitted to them."}, "values": {"host_band_gap_eV": 15.53, "stable_charges": [2, 0], "further_charges_may_be_stable": true, "transition_levels": [{"charges": "+2/0", "above_valence_band_eV": 11.43, "below_conduction_band_eV": 4.1}]}}}, "agreement": "The functionals r²SCAN, HSE06 and DD-RSH-CAM agree that this defect can turn positive (a donor level), and that it is stable at a charge of +2 and 0. A level counts here however deep it is, and needn't dope the crystal. Further charges may be stable in each. The one level that can be compared is (+2/0): r²SCAN, HSE06 and DD-RSH-CAM put it 79%, 77% and 74% of the way up their gaps, and differ by 5% of the gap. These results aren't independent: the hybrids start from r²SCAN's structures and spins, or from each other's, and try no other charge, and r²SCAN takes HSE06's band edges.", "formation_energy_from_the_elements_in_mid_gap": {"about": "The guest comes from its element at 0 K, and any atom that it replaces returns to its own, so no compound limits their chemical potentials. The Fermi level is in the middle of HSE06's gap, and each method has its own lowest charge there. The elements have r²SCAN's structures and magnetic orders in each method, but for weak moments and moves worth under 0.05 eV, and any change that r²SCAN found in a larger supercell is added in each. Unless it's noted otherwise, the r²SCAN and rev-vdW-DF2 values are VASP's, shifted by our DFT code's difference from it on single points in r²SCAN. The HSE06 value comes from the same code and supercells as its levels, with no dispersion forces. The rev-vdW-DF2 value comes from single points in VASP on r²SCAN's structures and spins, at each charge within 0.5 eV of the lowest in r²SCAN. HSE06's and rev-vdW-DF2's formation energies haven't been checked against measurements.", "r²SCAN": {"program": "VASP, shifted towards our DFT code", "charge": 2, "energy_eV": -1.75}, "HSE06": {"program": "our DFT code", "charge": 2, "energy_eV": -1.38, "by_charge_with_fermi_level_at_valence_band_top_eV": {"+2": -11.92, "0": 4.3}}, "rev-vdW-DF2": {"program": "VASP, shifted towards our DFT code", "charge": 2, "energy_eV": -1.78}, "agreement": {"on_the_sign": "they agree", "spread_eV": 0.4, "spread_as_percent_of_the_mean_size": 24}}, "explaining_quantities": {"about": "These are for the first supercell, and the charges that came out stable, except those whose energy is only an estimate. Each functional relaxes from the last one's structure, and stops once it's predicted to gain under 8 meV more (16 in r²SCAN, after its first step), so distances may be a few hundredths of an Å off its own minimum, or still the last one's. One k-point can split bonds that should be equal, by as much as 6% for a soft centre in a narrow gap, and so a splitting of that size doesn't show a real distortion. A guest's move off its site may be false too. Orbitals are Kohn–Sham ones at the supercell's one k-point, which misses the band edges, and count from that functional's own valence-band top with no correction for the cell's charge, so they aren't transition levels. The nearest atoms needn't all be bonded.", "host_band_edges_on_r²SCAN's_structure_with_the_mean_potentials_aligned": {"r²SCAN": {"valence_band_top_eV": 0.0, "conduction_band_bottom_eV": 9.08}, "HSE06": {"valence_band_top_eV": -1.18, "conduction_band_bottom_eV": 9.34}}, "host_static_permittivity_in_r²SCAN_principal_values": [4.7, 4.7, 5.0], "r²SCAN": {"moments_and_shares": "within VASP's atomic spheres", "by_charge": {"+2": {"no_atom_moved_in_this_functional": true, "nearest_atoms_Å": {"F": [1.99, 1.99, 1.99, 2.14, 2.15, 2.16]}, "largest_move_of_a_host_atom_Å": 0.14, "the_cell's_moment_μB": 0, "highest_filled_orbital": {"eV": -0.24, "percent_on_the_guest": 0}, "lowest_empty_orbital": {"eV": 9.03, "percent_on_the_guest": 14}}, "0": {"nearest_atoms_Å": {"F": [1.87, 1.87, 1.87, 2.01, 2.01, 2.01]}, "largest_move_of_a_host_atom_Å": 2.76, "the_cell's_moment_μB": 0, "highest_filled_orbital": {"eV": 6.05, "percent_on_the_guest": 0}, "lowest_empty_orbital": {"eV": 9.91, "percent_on_the_guest": 2}}}}, "HSE06": {"moments_and_shares": "Hirshfeld's and Voronoi's, in our DFT code", "by_charge": {"+2": {"nearest_atoms_Å": {"F": [1.98, 1.98, 1.98, 2.15, 2.15, 2.15]}, "largest_move_of_a_host_atom_Å": 0.13, "the_cell's_moment_μB": 0, "highest_filled_orbital": {"eV": -0.24, "percent_on_the_guest": 0}, "lowest_empty_orbital": {"eV": 10.52, "percent_on_the_guest": 10}}, "0": {"nearest_atoms_Å": {"F": [1.87, 1.87, 1.87, 2.01, 2.02, 2.02]}, "largest_move_of_a_host_atom_Å": 2.77, "the_cell's_moment_μB": 0, "highest_filled_orbital": {"eV": 6.76, "percent_on_the_guest": 0}, "lowest_empty_orbital": {"eV": 11.39, "percent_on_the_guest": 1}}}}, "DD-RSH-CAM": {"moments_and_shares": "Hirshfeld's and Voronoi's, in our DFT code", "by_charge": {"+2": {"nearest_atoms_Å": {"F": [2.01, 2.02, 2.02, 2.12, 2.12, 2.12]}, "largest_move_of_a_host_atom_Å": 0.18, "the_cell's_moment_μB": 0, "highest_filled_orbital": {"eV": -0.27, "percent_on_the_guest": 0}, "lowest_empty_orbital": {"eV": 15.46, "percent_on_the_guest": 14}}, "0": {"nearest_atoms_Å": {"F": [1.83, 1.83, 1.83, 2.01, 2.01, 2.01]}, "largest_move_of_a_host_atom_Å": 2.64, "the_cell's_moment_μB": 0, "highest_filled_orbital": {"eV": 8.67, "percent_on_the_guest": 0}, "lowest_empty_orbital": {"eV": 16.33, "percent_on_the_guest": 1}}}}}, "structure": {"host": {"relaxed_in": "r²SCAN", "relaxed_by": "our DFT code", "cell": {"a": 4.884, "c": 12.484}, "sites": [["Al", "6b", 0, 0, 0], ["F", "18e", 0.4135, 0, 0.25]], "starting_structure": "a measured one from the Crystallography Open Database"}, "defect_in_r²SCAN": {"supercell_vectors_Å": [[-4.884, -8.459, 0.0], [-9.768, 0.0, 0.0], [-4.884, -2.82, -8.323]], "the_16_nearest_atoms_from_the_guest_by_charge_Å": {"+2": [["F", -1.96, 0.0, 0.33], ["F", 0.98, 1.7, 0.33], ["F", 0.98, -1.7, 0.33], ["F", 1.36, -0.32, -1.63], ["F", -0.96, -1.01, -1.63], ["F", -0.41, 1.35, -1.63], ["F", -0.41, -1.37, 2.33], ["F", -0.99, 1.05, 2.34], ["F", 1.4, 0.34, 2.34], ["F", -1.42, -2.44, 0.33], ["F", 2.83, -0.01, 0.34], ["F", -1.41, 2.47, 0.33], ["Al", 0.0, 0.0, -2.9], ["Al", 2.55, -1.46, -0.72], ["Al", -2.55, -1.48, -0.72], ["Al", -0.01, 2.94, -0.72]], "0": [["F", -0.58, -1.52, -0.93], ["F", 1.61, 0.27, -0.92], ["F", -1.04, 1.26, -0.92], ["F", 1.04, -1.1, 1.32], ["F", -1.47, -0.35, 1.33], ["F", 0.43, 1.45, 1.33], ["Al", -0.01, 0.01, 2.91], ["Al", -0.03, -2.84, -1.92], ["Al", -2.45, 1.45, -1.92], ["Al", 2.47, 1.4, -1.92], ["F", 1.41, -3.11, -0.86], ["F", 1.99, 2.79, -0.87], ["F", -3.41, 0.34, -0.87], ["F", -1.98, 0.02, -2.94], ["F", 1.01, 1.71, -2.94], ["F", 0.96, -1.73, -2.95]]}}}, "notes": {"on all the methods": ["Charges from +2 to 0 were calculated, in a supercell of 64 atoms whose images lie 9.8 Å apart. There, at one mean-value k-point, away from Γ, VASP relaxed 35 defect structures with PBEsol, and then, with r²SCAN, the best at each charge that the defect held. A relaxation stops, often at its first step in the second functional, once it is predicted to gain under 4 meV more in the first or 8 meV in the second (16 after its first step), and that gain is counted. One that runs out of steps may have up to 50 meV left. The size correction (after Kumagai and Oba) uses a static permittivity of 4.7 to 5.0 by axis. Of the structures in PBEsol, 20 began from random places, at charges of +2, +1 and 0. Where PBEsol left other forms near the best there, the lowest few were relaxed in r²SCAN too. Last, three in PBEsol began from the best structure of a nearby charge. That stage, with its finds carried to nearby charges, lowered the first supercell's own state by 0.26 eV at +1 and 1.07 eV at 0. Since the first supercell's size can decide between close structures, one more of them, at a charge of +2, was relaxed in r²SCAN in a larger one too. No clearly lower state came of that.", "No run was made at a negative charge, since the search stops where PBEsol shows no level of the defect's own for more electrons, so such a state isn't ruled out.", "Only its likeliest places and some random ones were calculated, so a lower one may have been missed.", "A guest that takes a host atom's site, and leaves that atom between the others, can count as this defect too, but the search often misses such forms. The values aren't compared with those of the two as separate defects, which may cost less.", "At a charge of 0 it has in effect taken one Al's site in the first supercell, so the atom without a site is the host's.", "Only the nearest neighbours are listed, so longer bonds may be left out.", "Every value leaves out spin–orbit coupling, which in r²SCAN hardly changes the host's gap.", "The host was relaxed with its symmetry kept. On a coarser k-mesh that both codes took, VASP's gap with the supercell's PAW files differs from our DFT code's in HSE06 by −0.041 eV (−0.4%), and in DD-RSH-CAM by −0.172 eV (−1.1%). The conduction-band bottom is set by our DFT code's gap, so depths below it from VASP's cells would change by as much against VASP's own.", "DD-RSH-CAM's share of exact exchange comes from the electronic permittivity in r²SCAN, and wasn't made self-consistent. Fitted to the screening in the random-phase approximation on r²SCAN's bands, its inverse range is 1.55 Å⁻¹.", "The search can still miss a lower structure. In 91 settled defects of a random sample, twelve further random starting structures at each charge that they held lowered the least energy at some Fermi level by over 0.1 eV in 11, in r²SCAN's first supercell. The median of those falls was 0.4 eV (17% of the gap), and the largest 1.9 eV. Counting unstable charges too, 27 of 424 states fell by over 0.1 eV. This record's values include no such further random structures.", "At a charge of +1, the stage with random starts replaced the search's earlier state, for a gain of under 0.5 eV. That earlier state didn't go on to any larger supercell or hybrid, where it could be the lower. ", "To scale any error here, 0.1 eV is 0.95% of this crystal's gap in HSE06. The tests and other runs of ours that the methods' notes cite mostly used earlier builds of the programs."], "on r²SCAN": ["Aligned by the mean electrostatic potential, HSE06's valence-band top lies 1.18 eV below r²SCAN's, and its conduction-band bottom 0.26 eV above r²SCAN's, whose gap is 9.08 eV with the supercell's settings. Unless it is said below, a deep level stays put while those edges move, so its depth changes by that edge's shift.", "With r²SCAN, VASP also relaxed the states that are stable or nearly so in a larger supercell, of 152 atoms whose images lie 12.5 Å apart, and corrected them likewise. That changed their energies by −0.04 eV at +2, +0.12 eV at +1 and −0.15 eV at 0. The results include those changes, while the structures are the first cell's. Any other charge takes the change of the nearest one that was repeated. Counting from the valence-band top, the first cell alone gave (+2/0) at 8.34 eV.", "The level (+2/0) takes more than one electron at once (negative U), and there the charge +1 lies 0.53 eV higher.", "At a charge of +2, it has 6 F at 1.99 to 2.16 Å. At a charge of 0, it has 6 F at 1.87 to 2.01 Å, and one Al atom has moved 2.8 Å away from it.", "From its element at 0 K, whatever else that would form, it costs 1.19 eV less.", "F₂ is taken as no richer than at 1000 K and 1 bar, and all else is at 0 K. With the Fermi level less than 5.54 eV above the valence-band top its energy is below zero, so it would form until it had pushed the Fermi level back.", "The size correction reaches 2.2 eV in the first supercell, so the energy at a charge of +2 is less sure. HSE06 often makes so wide a gap too narrow, by a few tenths of an eV or, in the widest, by over 2 eV, so levels may lie further from one edge or both than is given, and one just inside the true gap may be missed. The edges' error also passes into the formation energies of charged states, and of those with a shallow or localised carrier.", "The chemical potentials rest on energies at 0 K in r²SCAN, by our DFT code, of the elements, the host and any competing phases, each relaxed within its symmetry and searched for lower magnetic states in small cells. Those phases were picked from lists of known and predicted crystals by earlier calculations and learned potentials' estimates, so one may have been missed. Unmeasured cells that seem to be only the host with a little of the guest weren't counted.", "Between the charges +2 and 0 this Mg's Bader charge changes by only 0.01 e, so the carriers that make that difference probably lie mostly on the host's atoms."], "on HSE06": ["Our DFT code then relaxed the perfect cell and three of the defect's structures in HSE06, on the same lattice. The perfect cell's atoms moved by up to 0.01 Å, which gained 0.02 eV, and the defect's structures were given the same moves beforehand. The valence-band top and the gap of 10.54 eV are HSE06's by our DFT code for the crystal's own cell, whose atoms were relaxed likewise, but on a k-mesh and with its symmetry kept. That widened the gap by 0.03 eV.", "At each structure's end our DFT code searched for a lower electronic state, with the net spin free. The atoms were held in that search, so it can miss a state that is lower only once they have moved. For the states that count it found none more than 0.03 eV lower.", "With r²SCAN, VASP also relaxed the states that are stable or nearly so in a larger supercell, of 152 atoms whose images lie 12.5 Å apart, and corrected them likewise. That changed their energies by −0.04 eV at +2, +0.12 eV at +1 and −0.15 eV at 0. HSE06 wasn't run in that cell, and its energies at those charges are given the same changes. Any other charge takes the change of the nearest one that was repeated.", "As the Fermi level rises through the gap, the defect's charge goes from +2 to 0. (+2/0) lies 8.11 eV above the valence-band top and 2.43 eV below the conduction-band bottom. It takes more than one electron at once (negative U), and there the charge +1 lies 0.65 eV higher. No negative state was found to be stable in the gap.", "Counting from the valence-band top, the study from r²SCAN's energies, in HSE06's gap of 10.52 eV on r²SCAN's structure, has (+2/0) at 8.29 eV.", "At a charge of +2, it has 6 F at 1.98 to 2.15 Å. At a charge of 0, it has 6 F at 1.87 to 2.02 Å, and one Al atom has moved 2.8 Å away from it.", "The defect's own relaxation in HSE06 gained 0.01 eV at +2, 0.01 eV at +1 and 0.01 eV at 0.", "HSE06 often makes so wide a gap too narrow, by a few tenths of an eV or, in the widest, by over 2 eV, so levels may lie further from one edge or both than is given, and one just inside the true gap may be missed."], "on DD-RSH-CAM": ["Our DFT code then relaxed the perfect cell and three of the defect's structures in DD-RSH-CAM, on the same lattice. The perfect cell's atoms moved by up to 0.14 Å, which gained 0.98 eV, and the defect's structures were given the same moves beforehand. The valence-band top and the gap of 15.53 eV are DD-RSH-CAM's by our DFT code for the crystal's own cell, whose atoms were relaxed likewise, but on a k-mesh and with its symmetry kept. That widened the gap by 0.12 eV. DD-RSH-CAM's share of exact exchange falls from 100% at short range to 51% at long range, which is the inverse of the crystal's electronic permittivity, and is half way between at 0.3 Å.", "At each structure's end our DFT code searched for a lower electronic state, with the net spin free. The atoms were held in that search, so it can miss a state that is lower only once they have moved. For the states that count it found none more than 0.03 eV lower.", "With r²SCAN, VASP also relaxed the states that are stable or nearly so in a larger supercell, of 152 atoms whose images lie 12.5 Å apart, and corrected them likewise. That changed their energies by −0.04 eV at +2, +0.12 eV at +1 and −0.15 eV at 0. DD-RSH-CAM wasn't run in that cell, and its energies at those charges are given the same changes. Any other charge takes the change of the nearest one that was repeated.", "As the Fermi level rises through the gap, the defect's charge goes from +2 to 0. (+2/0) lies 11.43 eV above the valence-band top and 4.10 eV below the conduction-band bottom. It takes more than one electron at once (negative U), and there the charge +1 lies 0.66 eV higher. No negative state was found to be stable in the gap.", "Counting from the valence-band top, the study from r²SCAN's energies, in HSE06's gap of 10.5 eV, has (+2/0) at 8.29 eV. That puts (+2/0) 2.23 eV below HSE06's conduction-band bottom.", "At a charge of +2, it has 6 F at 2.01 to 2.12 Å. At a charge of 0, it has 6 F at 1.83 to 2.01 Å, and one Al atom has moved 2.6 Å away from it.", "The defect's own relaxation in DD-RSH-CAM gained 0.16 eV at +2, 0.13 eV at +1 and 0.15 eV at 0.", "In our tests on seven alkali halides, DD-RSH-CAM's gap was within 0.45 eV of the measured one in five, and 0.8 and 1.3 eV too wide in the two fluorides. So this gap may be too wide, and levels may lie nearer one edge or both than is given."]}, "run_times": ["HSE06 single point, with a search for lower states, in our DFT code (64 atoms): 109 s on 8 vCPUs (AMD EPYC).", "HSE06 relaxation, with a search for lower states, in our DFT code, 4 runs (64 to 65 atoms): 71 to 218 s each on 8 vCPUs (AMD EPYC, Intel Xeon).", "HSE06 band edges of the host in our DFT code (8 atoms): 6 s on 16 vCPUs (AMD EPYC).", "HSE06 relaxation of the host's own cell in our DFT code (8 atoms): 19 s on 8 vCPUs (AMD EPYC).", "HSE06 band edges of the host in our DFT code (8 atoms): 10 s on 8 vCPUs (AMD EPYC).", "DD-RSH-CAM single point, with a search for lower states, in our DFT code (64 atoms): 190 s on 8 vCPUs (AMD EPYC).", "DD-RSH-CAM relaxation, with a search for lower states, in our DFT code, 4 runs (64 to 65 atoms): 182 to 415 s each on 8 vCPUs (AMD EPYC, Intel Xeon).", "DD-RSH-CAM band edges of the host in our DFT code (8 atoms): 11 s on 16 vCPUs (AMD EPYC).", "DD-RSH-CAM relaxation of the host's own cell in our DFT code (8 atoms): 32 s on 8 vCPUs (AMD EPYC).", "DD-RSH-CAM band edges of the host in our DFT code (8 atoms): 18 s on 8 vCPUs (AMD EPYC).", "HSE06 single point of a reference in our DFT code (2 atoms): 24 s on 8 vCPUs (AMD EPYC).", "r²SCAN single point, with a search for lower states, in our DFT code, 3 runs (64 to 65 atoms): 21 to 30 s each on 8 vCPUs (AMD EPYC).", "r²SCAN single point of a reference in our DFT code (2 atoms): 4 s on 8 vCPUs (AMD EPYC).", "G₀W₀ of the host in our DFT code (8 atoms): 5 s on 16 vCPUs (AMD EPYC).", "G₀W₀ of a doped supercell in our DFT code, 2 runs (65 atoms): 31 to 78 s each on 16 vCPUs (Intel Xeon)."]}